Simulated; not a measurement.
{"title": "Selective deposition: a molecule's loss from a full layer of EtOH [ethanol] on amorphous WO₃ with 4.1 OH per nm² (a model of tungsten's native oxide), by heat", "notation": "A star marks what is bound to the surface. Where an atom or a bond is called the face's, it may be the layer's.", "scope": "Only a few sorts of loss were searched, and “the by-product” is whatever leaves the layer. The molecule's going back as it came isn't among them. A step that takes a proton of the face's was tried only for a molecule with one nearby. No other isomer of what leaves was searched.", "series": [{"series": "Selective deposition: a molecule's loss from a layer of EtOH [ethanol] on each surface, by heat", "what_changes": "the surface"}, {"series": "Selective deposition: a molecule's loss from a layer of each inhibitor on amorphous WO₃ with 4.1 OH per nm² (a model of tungsten's native oxide), by heat", "what_changes": "the inhibitor"}], "method": {"slab": "The slab is a free film of fixed area, which a learned potential quenched from the melt, gave three split water molecules on top, and annealed. r²SCAN+rVV10 then relaxed it, and found no lower form in three anneals of 2 ps from 700 K. Its lower part is held, and its back is bare. It carries a layer of C₂H₅O from EtOH, held by O–W bonds, in place of some of the face's OH (EtOH + OH* → C₂H₅O* + H₂O), with 5 in the cell, or 3.4 per nm². Learned potentials proposed that packing, and it's full by our own criterion. For each sort of loss up to three molecules were tried, from the half that the potential finds better held (or the nearest pairs, for a disulfide), and the easiest is given. A weaker one may go sooner, and the last ones later. For this record DFT relaxed all but the 41 held atoms of the slab's 135 (W₂₄C₁₀H₂₆O₇₅), in a periodic cell of 13.00 by 13.00 Å at 120° (1.46 nm²) that is 30 Å high.", "dft": "Plane-wave PAW DFT, with a cutoff of 540 eV (around which the plane waves fade out), the Γ point alone, Gaussian smearing of 0.01 eV and a dipole correction. Each gas is one molecule in a box, at the same cutoff. Structures were converged on r²SCAN+rVV10's own forces, to 0.03 eV/Å unless a doubt says otherwise, by our optimiser, in which a learned potential only chooses the next point. Each energy is then a single point with a search for lower electronic states, magnetic ones included. The values in HSE06-D3(BJ), optB88-vdW, rev-vdW-DF2 and ωB97M-V are such single points on r²SCAN+rVV10's structures, and not those methods' own minima or saddles. ωB97M-V was run only where r²SCAN+rVV10 gives the slab a gap of over 1.2 eV in all the states concerned.", "search_for_reactions": "The sorts of reaction were chosen by rule, from the molecule's groups and the face's sites. Each was searched with the potential PET-MAD (PET-MAD-S 1.6, learned from r²SCAN without spin), with D3(BJ) added, from many conformers at a few sites of each kind, by climbing from half-made bonds and by driving them. DFT followed the likeliest paths of the likeliest sorts, going by their tops and by how firmly their products are held. A product is its own path's, and a lower one may lie at another site. A saddle has a negative curvature in DFT, and was followed down on both sides. No barrier was searched for between the layer and a path's own start. A lower path, or another reaction altogether, may exist.", "warnings": "The optimiser's points go through the program's interface for dynamics, which can warn of a trajectory's energy whenever the search jumps to an unrelated structure. A real change of electronic state at a given structure shows against its single point, and is then listed as a doubt.", "states": "All of these are r²SCAN+rVV10's, unless a key names another method. An atom's number is its place in the cell, and a bonded neighbour is any atom within about 1.3 times the sum of the covalent radii, which at a saddle can be a mere contact. Energies count from the surface before the step, with any arriving gas far away. An imaginary wavenumber is from DFT's curvature along a direction that the optimiser's model gave, so its size is a lower limit. Atoms' moments are Hirshfeld's. A slab's gap and edges are those of the whole thin slab at its k-points, surface states and underside included, so they aren't the material's own. Where a molecule has no bound empty level, its LUMO is a state of its box. The dipole is the whole cell's, and is positive where its positive end is on top. Lists of vibrations hold the other atoms still, and so can give a smaller imaginary one. Positions are those of the molecule and the atoms that hold it, with the vacuum along +z."}, "known_errors": ["This method's transition states missed our check against measurements: r²SCAN+rVV10 put 18 of 19, mostly of small molecules on silicon and metals, lower against the gas than experiments do, and was off by 0.38 eV on average (76% of their mean size, or 3.7 decades in a rate at 250 °C), and rev-vdW-DF2 by 0.30 eV (59%). A second check judged r²SCAN+rVV10's mean errors by pass marks that we fixed beforehand. Its measurements are mostly of small molecules, and its desorptions mostly of weakly bound ones, near 200 K. The 55 free-energy barriers to desorption from metals were 22% off, mostly too high, which passes, but is no better than guessing one value for all (rev-vdW-DF2 was 30% off, mostly too low, and misses). Without Au and Ag r²SCAN+rVV10's error is 32%, which would miss. The 31 on bare oxides and graphite were 18% off, which passes (rev-vdW-DF2 was 29% off, and misses). The 20 prefactors of desorption were 1.5 decades off, mostly too high, which only just passes, but is no better than guessing one value for all. The 16 free-energy barriers to a first reaction on metals were 26% off, mostly too low, which misses (rev-vdW-DF2 was 26% off, mostly too low, and misses). The 14 free-energy barriers to a layer's decomposition on metals were 51% off, mostly too high, which misses, and is no better than guessing one value for all (rev-vdW-DF2 was 50% off, and misses). The worst was four times too high, in a perfect layer that left its fragments no free site, and 3 more layers gave no value. The 10 chances that a precursor reacts at a collision were 4.2 decades off, too high in 8, which misses, and is no better than guessing one value for all (rev-vdW-DF2 was 4.0 decades off, too high in 8, and misses). About half of those references are our estimates from the dose that saturates a face, whereas the calculation is for its best site. The 12 chances that H₂ or CH₄ reacts at a collision with a metal were 1.6 decades off, too high in 12, which passes (rev-vdW-DF2 was 1.0 decades off, too high in 10, and passes). The 43 full layers' densities were 27% off, which misses. On metals the outcome was right for 42 of 43 molecules that react on heating, and 18 of 27 that leave whole, which misses. Another 5 of its slowest cases hadn't ended. No rate was checked for a precursor of Mo, Ru or Hf, on a native oxide, or for any precursor on a layer.", "Outside the rates, energies are electronic ones, extrapolated to no smearing, with no zero-point, thermal or entropy terms and no spin–orbit coupling. They hold for this slab and coverage, and the slab's size wasn't varied for this case.", "The layer is one small, perfect patch, and its neighbours' rearranging adds noise to every energy. A molecule beside a gap, a step or an earlier loss may go much sooner. One that has made further bonds to the face or to its neighbours, which this layer leaves out, may go much later.", "These are calculated steps on ideal slabs, and no forecast of whether or where a film grows, even where the methods agree. A rule that we built on such steps called 22 of 50 published cases of selective deposition rightly (44%), where always saying “no selectivity” gets 25."], "doubts": ["This is one patch of 1.5 nm² of one glass, whose sites differ from each other and from other patches'. All of its W is W(VI), where a real native oxide has lower oxides and the metal beneath it, which can take or give electrons.", "Some of these results are doubtful; see the notes after them."], "reactions": [{"sort": "leaving with a proton of the face's", "equation": "C₂H₅O* + H* → EtOH", "reacting_bonds": {"where_the_path's_search_began": "with the proton of an OH bonded to two W, for the third molecule that was tried", "bonds_to_form": ["H95–O106"], "bonds_to_break": ["O94–H95"], "bonds_free_to_break_or_stay": ["O106–W4"]}, "outcome": "One saddle was found on the path.", "values": [{"quantity": "energy of the highest saddle, from the surface before it", "eV": {"r²SCAN+rVV10": 0.28, "HSE06-D3(BJ)": 0.3, "optB88-vdW": 0.25, "rev-vdW-DF2": 0.23, "ωB97M-V": 0.37}, "agreement": "The slab's 5 methods with dispersion agree on the sign, and span 0.14 eV, or 50% of r²SCAN+rVV10's value."}, {"quantity": "reaction energy with all the products on the surface, from the surface before it", "eV": {"r²SCAN+rVV10": 0.23, "HSE06-D3(BJ)": 0.23, "optB88-vdW": 0.18, "rev-vdW-DF2": 0.18, "ωB97M-V": 0.27}, "agreement": "The slab's 5 methods with dispersion agree on the sign, and span 0.09 eV, or 39% of r²SCAN+rVV10's value."}, {"quantity": "reaction energy with the by-product in the gas, from the surface before it", "eV": {"r²SCAN+rVV10": 2.15, "HSE06-D3(BJ)": 2.03, "optB88-vdW": 2.16, "rev-vdW-DF2": 1.94, "ωB97M-V": 2.2}, "agreement": "The slab's 5 methods with dispersion agree on the sign, and span 0.26 eV, or 12% of r²SCAN+rVV10's value."}, {"quantity": "desorption energy of the by-product, which includes the surface's relaxation afterwards, with no barrier searched for", "eV": {"r²SCAN+rVV10": 1.92, "HSE06-D3(BJ)": 1.8, "optB88-vdW": 1.99, "rev-vdW-DF2": 1.76, "ωB97M-V": 1.93}, "agreement": "The slab's 5 methods with dispersion agree on the sign, and span 0.23 eV, or 12% of r²SCAN+rVV10's value."}], "notes": ["HSE06-D3(BJ)'s values are less sure, since the program warned of the surface before the step, the saddle, the path's end and the surface after the step (dispersion reference change)."], "states": [{"state": "the path's start", "is": "a minimum", "energy_eV": 0.0, "lengths_Å": {"H95–O106": 1.89, "O94–H95": 0.98, "O106–W4": 1.91}}, {"state": "the saddle", "is": "a saddle", "energy_eV": 0.28, "lengths_Å": {"H95–O106": 1.17, "O94–H95": 1.28, "O106–W4": 2.05}, "angles_deg": {"O94–H95–O106": 176, "W4–O106–H95": 127}, "imaginary_wavenumber_per_cm": 696, "bonded_neighbours_Å": {"W4": "O65 1.74, O39 1.80, O3 1.90, O106 2.05, O64 2.07, O49 2.14", "O94": "W24 1.98, W54 2.05", "H95": "O106 1.17", "O106": "H95 1.17, C105 1.46, W4 2.05"}, "bader_charges_e": {"W4": 3.12, "O94": -1.18, "H95": 0.65, "O106": -1.16}, "gap_eV": {"r²SCAN+rVV10": 2.71, "HSE06-D3(BJ)": 3.7}, "dipole_e_Å": 1.37}, {"state": "the path's end", "is": "a minimum", "energy_eV": 0.23, "lengths_Å": {"H95–O106": 1.02, "O94–H95": 1.61, "O106–W4": 2.1}, "bonded_neighbours_Å": {"W4": "O65 1.74, O39 1.79, O3 1.87, O64 2.05, O106 2.10, O49 2.13", "O94": "W24 1.94, W54 2.02", "H95": "O106 1.02", "O106": "H95 1.02, C105 1.46, W4 2.10"}, "bader_charges_e": {"W4": 3.11, "O94": -1.16, "H95": 0.67, "O106": -1.19}, "gap_eV": {"r²SCAN+rVV10": 2.68, "HSE06-D3(BJ)": 3.67}, "dipole_e_Å": 1.35}, {"state": "the surface after the step", "is": "a minimum", "bonded_neighbours_Å": {"W4": "O39 1.71, O65 1.76, O3 1.87, O64 1.89, O49 2.11", "O94": "W24 1.90, W54 1.96"}, "bader_charges_e": {"W4": 3.03, "O94": -1.08}, "gap_eV": {"r²SCAN+rVV10": 2.59, "HSE06-D3(BJ)": 3.58}, "band_edges_from_the_vacuum_eV": {"r²SCAN+rVV10": {"highest_filled": -6.92, "lowest_empty": -4.33}, "HSE06-D3(BJ)": {"highest_filled": -7.71, "lowest_empty": -4.13}}, "dipole_e_Å": 1.17, "other_bonds_since_the_reactants": "O39–W40 parted"}, {"state": "the leaving gas", "is": "a molecule of C₂H₆O", "lengths_Å": {"H95–O106": 0.96}, "bonded_neighbours_Å": {"H95": "O106 0.96", "O106": "H95 0.96, C105 1.43"}, "bader_charges_e": {"H95": 0.56, "O106": -1.11}, "homo_lumo_gap_eV": {"r²SCAN+rVV10": 6.35, "HSE06-D3(BJ)": 6.96}}], "vibrations_at_its_top": {"method": "r²SCAN+rVV10, harmonic, with imaginary wavenumbers written as negative", "moving_atoms": "C2H6O2", "zero_point_energy_less_the_reactants_eV": -0.12, "wavenumbers_per_cm": [3140, 3113, 3100, 3053, 3028, 1526, 1510, 1493, 1466, 1404, 1382, 1311, 1240, 1170, 1113, 1024, 872, 824, 785, 606, 548, 380, 312, 287, 268, 225, 179, 139, 128, -655]}, "positions_Å": {"the saddle": "O3 -1.00 8.37 11.29; W4 -0.71 8.10 13.14; W24 2.96 5.30 15.03; O39 1.00 8.64 13.28; O49 -0.99 6.10 12.45; W54 0.66 3.29 14.59; O64 -2.68 7.60 13.51; O65 -1.37 9.61 13.68; O94 1.02 5.15 15.36; H95 0.27 6.16 15.08; C104 -0.46 7.22 17.34; C105 -1.26 7.33 16.06; O106 -0.40 7.11 14.91; H107 -1.13 7.41 18.18; H108 0.34 7.96 17.35; H109 -0.02 6.23 17.45; H110 -2.07 6.60 16.02; H111 -1.69 8.32 15.96", "the surface after the step": "O3 -1.00 8.37 11.29; W4 -1.05 8.08 13.13; W24 2.97 5.23 15.00; O39 0.44 7.87 13.94; O49 -1.12 6.07 12.48; W54 0.78 3.27 14.51; O64 -2.69 7.53 13.89; O65 -1.42 9.74 13.57; O94 1.16 4.91 15.51"}}, {"sort": "loss of an alkene", "equation": "C₂H₅O* → C₂H₄ + O* + H*", "reacting_bonds": {"where_the_path's_search_began": "with a hydrogen going to an O atom bonded to one W, for the first molecule that was tried", "bonds_to_form": ["H116–O51"], "bonds_to_break": ["O114–C113", "C112–H116"]}, "outcome": "One saddle was found on the path.", "doubts": ["Some of these results are doubtful; see the notes after them."], "values": [{"quantity": "energy of the highest saddle, from the surface before it", "eV": {"r²SCAN+rVV10": 1.81, "HSE06-D3(BJ)": 1.92, "optB88-vdW": 1.68, "rev-vdW-DF2": 1.68, "ωB97M-V": 2.08}, "agreement": "The slab's 5 methods with dispersion agree on the sign, and span 0.40 eV, or 22% of r²SCAN+rVV10's value."}, {"quantity": "reaction energy with all the products on the surface, from the surface before it", "eV": {"r²SCAN+rVV10": 0.77, "HSE06-D3(BJ)": 0.77, "optB88-vdW": 0.67, "rev-vdW-DF2": 0.69, "ωB97M-V": 0.82}, "agreement": "The slab's 5 methods with dispersion agree on the sign, and span 0.15 eV, or 19% of r²SCAN+rVV10's value."}, {"quantity": "reaction energy with the by-product in the gas, from the surface before it", "eV": {"r²SCAN+rVV10": 1.09, "HSE06-D3(BJ)": 1.12, "optB88-vdW": 1.06, "rev-vdW-DF2": 0.97, "ωB97M-V": 1.16}, "agreement": "The slab's 5 methods with dispersion agree on the sign, and span 0.19 eV, or 17% of r²SCAN+rVV10's value."}, {"quantity": "desorption energy of the by-product, which includes the surface's relaxation afterwards, with no barrier searched for", "eV": {"r²SCAN+rVV10": 0.31, "HSE06-D3(BJ)": 0.35, "optB88-vdW": 0.38, "rev-vdW-DF2": 0.27, "ωB97M-V": 0.34}, "agreement": "The slab's 5 methods with dispersion agree on the sign, and span 0.11 eV, or 35% of r²SCAN+rVV10's value."}], "notes": ["HSE06-D3(BJ)'s values are less sure, since the program warned of the surface before the step, the saddle, the path's end and the surface after the step (dispersion reference change)."], "states": [{"state": "the saddle", "is": "a saddle", "energy_eV": 1.81, "lengths_Å": {"H116–O51": 1.37, "O114–C113": 2.11, "C112–H116": 1.26}, "angles_deg": {"C112–H116–O51": 172}, "imaginary_wavenumber_per_cm": 712, "bonded_neighbours_Å": {"O51": "W44 1.76", "C112": "H117 1.09, H115 1.09, H116 1.26, C113 1.39", "C113": "H119 1.08, H118 1.08, C112 1.39", "O114": "W24 1.74", "H116": "C112 1.26"}, "bader_charges_e": {"O51": -0.96, "C112": -0.13, "C113": 0.08, "O114": -0.91, "H116": 0.41}, "gap_eV": {"r²SCAN+rVV10": 2.69, "HSE06-D3(BJ)": 3.67}, "dipole_e_Å": 1.62}, {"state": "the path's end", "is": "a minimum", "energy_eV": 0.77, "lengths_Å": {"H116–O51": 0.97, "O114–C113": 3.08, "C112–H116": 2.49}, "bonded_neighbours_Å": {"O51": "H116 0.97, W44 1.87", "C112": "H115 1.08, H117 1.09, C113 1.33", "C113": "H118 1.08, H119 1.08, C112 1.33", "O114": "W24 1.71", "H116": "O51 0.97"}, "bader_charges_e": {"O51": -1.14, "C112": -0.05, "C113": -0.05, "O114": -0.87, "H116": 0.64}, "gap_eV": {"r²SCAN+rVV10": 2.58, "HSE06-D3(BJ)": 3.32}, "dipole_e_Å": 1.26}, {"state": "the surface after the step", "is": "a minimum", "lengths_Å": {"H116–O51": 0.97}, "bonded_neighbours_Å": {"O51": "H116 0.97, W44 1.90", "O114": "W24 1.71", "H116": "O51 0.97"}, "bader_charges_e": {"O51": -1.13, "O114": -0.88, "H116": 0.62}, "gap_eV": {"r²SCAN+rVV10": 2.75, "HSE06-D3(BJ)": 3.73}, "band_edges_from_the_vacuum_eV": {"r²SCAN+rVV10": {"highest_filled": -7.09, "lowest_empty": -4.34}, "HSE06-D3(BJ)": {"highest_filled": -7.87, "lowest_empty": -4.13}}, "dipole_e_Å": 1.2}], "notes_on_the_results": {"doubts": ["Another proposed path, which might be lower, came to nothing in DFT. What stays took another site."]}}, {"sort": "loss of a β hydrogen", "equation": "C₂H₅O* → C₂H₄O + H*", "reacting_bonds": {"where_the_path's_search_began": "with that hydrogen brought to an O atom bonded to two W, for the second molecule that was tried", "bonds_to_break": ["C129–H135"], "pairs_that_the_search_drew_together": ["H135–O26"], "bonds_free_to_break_or_stay": ["O130–W36"]}, "outcome": "One saddle was found on the path.", "values": [{"quantity": "energy of the highest saddle, from the surface before it", "eV": {"r²SCAN+rVV10": 2.19, "HSE06-D3(BJ)": 2.38, "optB88-vdW": 2.18, "rev-vdW-DF2": 2.11}, "agreement": "The slab's 4 methods with dispersion agree on the sign, and span 0.27 eV, or 12% of r²SCAN+rVV10's value."}, {"quantity": "reaction energy with all the products on the surface, from the surface before it", "eV": {"r²SCAN+rVV10": 2.05, "HSE06-D3(BJ)": 2.15, "optB88-vdW": 2.17, "rev-vdW-DF2": 2.14}, "agreement": "The slab's 4 methods with dispersion agree on the sign, and span 0.12 eV, or 6% of r²SCAN+rVV10's value."}, {"quantity": "reaction energy with the by-product in the gas, from the surface before it", "eV": {"r²SCAN+rVV10": 3.06, "HSE06-D3(BJ)": 2.91, "optB88-vdW": 3.0, "rev-vdW-DF2": 2.81}, "agreement": "The slab's 4 methods with dispersion agree on the sign, and span 0.25 eV, or 8% of r²SCAN+rVV10's value."}, {"quantity": "desorption energy of the by-product, which includes the surface's relaxation afterwards, with no barrier searched for", "eV": {"r²SCAN+rVV10": 1.01, "HSE06-D3(BJ)": 0.77, "optB88-vdW": 0.82, "rev-vdW-DF2": 0.67}, "agreement": "The slab's 4 methods with dispersion agree on the sign, and span 0.34 eV, or 34% of r²SCAN+rVV10's value."}], "notes": ["HSE06-D3(BJ)'s values are less sure, since the program warned of the surface before the step, the saddle, the path's end and the surface after the step (dispersion reference change, gap may close)."], "states": [{"state": "the saddle", "is": "a saddle", "energy_eV": 2.19, "lengths_Å": {"C129–H135": 1.5, "H135–O26": 1.11, "O130–W36": 1.92}, "imaginary_wavenumber_per_cm": 1545, "bonded_neighbours_Å": {"O26": "H135 1.11, W40 1.96, W36 2.19", "W36": "O30 1.76, O23 1.78, O88 1.89, O130 1.92, O37 2.08, O26 2.19", "C129": "H134 1.09, O130 1.36, C128 1.49", "O130": "C129 1.36, W36 1.92", "H135": "O26 1.11"}, "bader_charges_e": {"O26": -1.13, "W36": 3.11, "C129": 0.47, "O130": -1.12, "H135": 0.44}, "moments_muB": {"cell": 0.0, "W40": -0.47, "C129": 0.33}, "gap_eV": {"r²SCAN+rVV10": 0.34, "HSE06-D3(BJ)": 0.95}, "dipole_e_Å": 1.37}, {"state": "the path's end", "is": "a minimum", "energy_eV": 2.05, "lengths_Å": {"C129–H135": 1.93, "H135–O26": 0.99, "O130–W36": 1.93}, "bonded_neighbours_Å": {"O26": "H135 0.99, W40 2.04, W36 2.15", "W36": "O30 1.77, O23 1.78, O88 1.89, O130 1.93, O37 2.08, O26 2.15", "C129": "H134 1.09, O130 1.33, C128 1.48", "O130": "C129 1.33, W36 1.93", "H135": "O26 0.99"}, "bader_charges_e": {"O26": -1.2, "W36": 3.1, "C129": 0.55, "O130": -1.17, "H135": 0.56}, "moments_muB": {"cell": 0.0, "W40": -0.59, "C129": 0.48}, "gap_eV": {"r²SCAN+rVV10": 0.32, "HSE06-D3(BJ)": 0.92}, "dipole_e_Å": 1.39}, {"state": "the surface after the step", "is": "a minimum", "lengths_Å": {"H135–O26": 0.98}, "bonded_neighbours_Å": {"O26": "H135 0.98, W36 2.09, W40 2.14", "W36": "O30 1.75, O23 1.77, O88 1.79, O37 1.97, O26 2.09", "H135": "O26 0.98"}, "bader_charges_e": {"O26": -1.23, "W36": 3.05, "H135": 0.62}, "moments_muB": {"cell": 0.0, "W40": -0.65, "W78": 0.19, "W74": 0.12, "W90": 0.11}, "gap_eV": {"r²SCAN+rVV10": 0.21, "HSE06-D3(BJ)": 0.43}, "band_edges_from_the_vacuum_eV": {"r²SCAN+rVV10": {"highest_filled": -4.16, "lowest_empty": -3.94}, "HSE06-D3(BJ)": {"highest_filled": -4.2, "lowest_empty": -3.76}}, "dipole_e_Å": 1.47}]}], "rates": {"about": "Rates are by transition-state theory, from each named method's energies on r²SCAN+rVV10's structures, with a value for each temperature. The spread is the range of the methods' logarithms. rev-vdW-DF2 and optB88-vdW are close kin, so their agreement shows little. Gases are ideal, with their translation, rigid rotation, symmetry number and spin. Calculated vibrations are r²SCAN+rVV10's harmonic ones, of the whole molecule and of the surface's light atoms that it engages. A small imaginary one counts as real, and any under 50 cm⁻¹ is raised to that. Estimated vibrations come from a rule of ours, which turns a gas's rigid motions into soft vibrations and is fitted to calculated ones, so their prefactors are only typical ones. On 919 calculated states, most of them outside that fit, it misses the free energy's thermal part by 12% on average (about 13-fold in a rate at 280 °C), and by far more with bulky ligands, so it's shifted to match a like calculated state where there is one. Every site is taken to cover 0.2 nm², to match the calculated one, to ignore its neighbours and to trap each molecule that strikes it while it's empty. Desorption follows from that by detailed balance. “At once” marks a constant over kT/h, about 10¹³ s⁻¹, where this theory fails and no spread is given. A reaction's rate is how fast an unreacted site is converted for good, if that were its only reaction. A layer's group that leaves as a molecule counts as lost only once it's in the gas. Tunnelling, other conformers and a weakly bound molecule's free gliding are left out, so the spread isn't the whole error. These are single steps on an ideal face, and not rates of growth.", "celsius": [150, 250, 350, 450], "reactions": [{"equation": "C₂H₅O* + H* → EtOH", "vibrations": "calculated", "over_its_transition_state": {"log10_prefactor_per_second_at_250_C": 12.9, "arrhenius_activation_energy_eV_at_250_C": {"r²SCAN+rVV10": 0.18, "rev-vdW-DF2": 0.12, "optB88-vdW": 0.14, "HSE06-D3(BJ)": 0.2, "ωB97M-V": 0.27}, "log10_rate_constant_per_second": {"r²SCAN+rVV10": [10.8, 11.2, 11.5, 11.7], "rev-vdW-DF2": [11.5, 11.7, 11.9, 12.1], "optB88-vdW": [11.2, 11.6, 11.8, 11.9], "HSE06-D3(BJ)": [10.5, 11.0, 11.3, 11.5], "ωB97M-V": [9.7, 10.3, 10.8, 11.1], "spread": [1.8, 1.4, 1.1, 1.0]}}, "log10_reverse_rate_constant_per_second": {"r²SCAN+rVV10": ["at once", "at once", "at once", "at once"], "rev-vdW-DF2": ["at once", "at once", "at once", "at once"], "optB88-vdW": ["at once", "at once", "at once", 13.1], "HSE06-D3(BJ)": ["at once", "at once", "at once", 13.1], "ωB97M-V": [12.9, 12.9, 12.9, 12.9]}, "desorption_of_its_by_product": {"log10_prefactor_per_second_at_250_C": 18.5, "arrhenius_activation_energy_eV_at_250_C": {"r²SCAN+rVV10": 1.83, "rev-vdW-DF2": 1.67, "optB88-vdW": 1.9, "HSE06-D3(BJ)": 1.71, "ωB97M-V": 1.84}, "log10_rate_constant_per_second": {"r²SCAN+rVV10": [-3.3, 0.9, 3.7, 5.7], "rev-vdW-DF2": [-1.4, 2.4, 5.0, 6.8], "optB88-vdW": [-4.1, 0.2, 3.1, 5.2], "HSE06-D3(BJ)": [-1.9, 2.0, 4.6, 6.5], "ωB97M-V": [-3.5, 0.8, 3.6, 5.6], "spread": [2.7, 2.2, 1.9, 1.6]}}, "log10_rate_per_site_per_second_if_it_were_the_only_reaction": {"r²SCAN+rVV10": [-6.0, -1.3, 1.8, 4.1], "rev-vdW-DF2": [-3.4, 0.8, 3.6, 5.6], "optB88-vdW": [-6.1, -1.4, 1.7, 4.0], "HSE06-D3(BJ)": [-4.6, -0.2, 2.8, 4.9], "ωB97M-V": [-6.6, -1.8, 1.4, 3.8], "spread": [3.2, 2.6, 2.2, 1.8]}}, {"equation": "C₂H₅O* → C₂H₄ + O* + H*", "vibrations": "calculated and estimated", "over_its_transition_state": {"log10_prefactor_per_second_at_250_C": 13.3, "log10_rate_constant_per_second": {"r²SCAN+rVV10": [-6.3, -2.6, 0.0, 1.8], "rev-vdW-DF2": [-4.8, -1.4, 1.0, 2.7], "optB88-vdW": [-4.8, -1.4, 1.0, 2.7], "HSE06-D3(BJ)": [-7.7, -3.7, -1.0, 1.0], "ωB97M-V": [-9.5, -5.2, -2.2, 0.0], "spread": [4.7, 3.8, 3.2, 2.7]}}, "log10_rate_per_site_per_second_if_it_were_the_only_reaction": {"r²SCAN+rVV10": [-6.3, -2.6, 0.0, 1.8], "rev-vdW-DF2": [-4.8, -1.4, 1.0, 2.7], "optB88-vdW": [-4.8, -1.4, 1.0, 2.7], "HSE06-D3(BJ)": [-7.7, -3.7, -1.0, 1.0], "ωB97M-V": [-9.5, -5.2, -2.2, 0.0], "spread": [4.7, 3.8, 3.2, 2.7]}}, {"equation": "C₂H₅O* → C₂H₄O + H*", "vibrations": "estimated", "over_its_transition_state": {"log10_prefactor_per_second_at_250_C": 12.9, "log10_rate_constant_per_second": {"r²SCAN+rVV10": [-11.9, -7.2, -4.0, -1.6], "rev-vdW-DF2": [-11.0, -6.4, -3.3, -1.1], "optB88-vdW": [-11.8, -7.1, -3.9, -1.5], "HSE06-D3(BJ)": [-14.2, -9.1, -5.5, -3.0], "spread": [3.2, 2.7, 2.2, 1.9]}}, "log10_rate_per_site_per_second_if_it_were_the_only_reaction": {"r²SCAN+rVV10": [-18.4, -11.6, -7.1, -3.9], "rev-vdW-DF2": [-15.4, -9.2, -5.1, -2.2], "optB88-vdW": [-17.6, -11.0, -6.6, -3.4], "HSE06-D3(BJ)": [-16.6, -10.3, -6.1, -3.2], "spread": [3.0, 2.4, 2.0, 1.7]}}]}, "notes_on_the_results": {"doubts": ["The step C₂H₅O* + H* → EtOH uses up a cell's 1 remaining acidic H, so by itself it can take at most 1 of its 5 molecules, and only thins the layer.", "The layer is crowded, in that its weakest molecule gains 0.4 eV less than a lone one in r²SCAN+rVV10. Any one molecule's loss can relieve that, so a fast loss may only thin the layer.", "D3's coefficients for W switch near these structures, by a step of about 0.13 eV for each such atom, so HSE06-D3(BJ)'s values are less sure."]}, "run_times": ["r²SCAN+rVV10 relaxation, with the learned potential PET-MAD choosing the steps, 4 runs (126 to 135 atoms): 87 to 606 s each on 16 vCPUs (AMD EPYC, Intel Xeon).", "r²SCAN+rVV10 single point, with a search for lower electronic states, 15 runs (126 to 135 atoms): 97 to 516 s each on 16 vCPUs (AMD EPYC, Intel Xeon).", "search for the step's paths with the learned potential PET-MAD and D3(BJ), 3 runs (135 atoms): 1,455 to 3,433 s each on 32 vCPUs (AMD EPYC).", "r²SCAN+rVV10 search for saddles and their ends in the DFT code, with the learned potential PET-MAD choosing the steps, 3 runs (135 atoms): 517 to 5,621 s each on 16 vCPUs (AMD EPYC, Intel Xeon).", "r²SCAN+rVV10 relaxation of a molecule in the DFT code, with the learned potential PET-MAD choosing the steps, 3 runs (6 to 9 atoms): 23 to 76 s each on 8 vCPUs (AMD EPYC, Intel Xeon).", "r²SCAN+rVV10 single point of a molecule in the DFT code, with a search for lower electronic states, 3 runs (6 to 9 atoms): 24 to 50 s each on 8 vCPUs (AMD EPYC, Intel Xeon).", "rev-vdW-DF2 single point of a molecule in the DFT code, with a search for lower electronic states, 3 runs (6 to 9 atoms): 19 to 94 s each on 8 vCPUs (AMD EPYC, Intel Xeon).", "optB88-vdW single point of a molecule in the DFT code, with a search for lower electronic states, 3 runs (6 to 9 atoms): 20 to 96 s each on 8 vCPUs (AMD EPYC, Intel Xeon).", "HSE06-D3(BJ) single point of a molecule in the DFT code, with a search for lower electronic states, 3 runs (6 to 9 atoms): 21 to 89 s each on 8 vCPUs (AMD EPYC, Intel Xeon).", "ωB97M-V single point of a molecule in the DFT code, with a search for lower electronic states, 2 runs (6 to 9 atoms): 87 to 110 s each on 8 vCPUs (Intel Xeon).", "rev-vdW-DF2 single point, with a search for lower electronic states (135 atoms): 146 s on 16 vCPUs (Intel Xeon).", "optB88-vdW single point, with a search for lower electronic states (135 atoms): 146 s on 16 vCPUs (Intel Xeon).", "HSE06-D3(BJ) single point, with a search for lower electronic states (135 atoms): 904 s on 16 vCPUs (Intel Xeon).", "ωB97M-V single point, with a search for lower electronic states (135 atoms): 4,867 s on 16 vCPUs (Intel Xeon).", "rev-vdW-DF2 single points on 3 structures in the DFT code, with a search for lower electronic states, 3 runs (135 atoms): 148 to 456 s each on 16 vCPUs (AMD EPYC).", "optB88-vdW single points on 3 structures in the DFT code, with a search for lower electronic states, 3 runs (135 atoms): 170 to 439 s each on 16 vCPUs (AMD EPYC).", "HSE06-D3(BJ) single points on 3 structures in the DFT code, with a search for lower electronic states, 3 runs (135 atoms): 3,003 to 3,937 s each on 16 vCPUs (Intel Xeon).", "ωB97M-V single points on 3 structures in the DFT code, with a search for lower electronic states, 2 runs (135 atoms): 4,350 to 9,183 s each on 16 vCPUs (AMD EPYC, Intel Xeon).", "r²SCAN+rVV10 force constants by finite differences in the DFT code, 6 runs (126 to 135 atoms): 80 to 2,753 s each on 16 vCPUs (AMD EPYC, Intel Xeon).", "r²SCAN+rVV10 force constants by finite differences in the DFT code (9 atoms): 346 s on 8 vCPUs (Intel Xeon)."]}